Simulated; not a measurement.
{"formula": "MgP4O11", "space_group": "P2_1/c", "property": "Seebeck coefficient against doping and temperature", "of": {"carriers": "holes"}, "method": {"name": "Boltzmann equation at a constant relaxation time, on r²SCAN's bands with spin–orbit coupling", "program": "The DFT code and BoltzTraP2 26.3.1", "known_error": "In our only tests with gaps over 1 eV in r²SCAN, on three oxides and TiCoSb, whose gaps reach 2.2 eV, it fell short of all 14 measured coefficients, typically by a third. Our checks add no k-points between the lines that a note describes, so a value can occasionally be off by several times what they show, above all where many bands cross near an edge, as in a supercell."}, "notes": ["Each mass is that of one parabolic band with as many holes and the same conductivity or Seebeck coefficient.", "While one sign of carrier conducts, the coefficient depends on how the relaxation time changes with energy, and not on its length. The second set of values has scattering in proportion to the density of states, which in doped crystals missed measurements by more, nearly always falling short, and sometimes had the wrong sign.", "The highest power factor is sought among the dopings of 10¹⁷ to 10²¹ per cm³ that give the coefficient the carriers' own sign, and leave the Fermi level within 0.5 eV of the gap.", "Doping only moves the Fermi level in the static crystal's bands, which is crude at 10²¹ per cm³. Phonon drag and polarons are left out, and whether the crystal can be so doped or so heated isn't calculated.", "The remaining notes are on the crystal's structure and ground state.", "The gap in r²SCAN is typically 20 to 30% too narrow, by our tests."], "caution": "Some of these results are doubtful; see the notes after them.", "structure": {"cell": {"a": 5.367, "b": 22.275, "c": 7.466, "beta": 110.93}, "sites": [["Mg", "4e", 0.0012, 0.114, 0.1343], ["P", "4e", 0.306, 0.5712, 0.8062], ["P", "4e", 0.3296, 0.1788, 0.5565], ["P", "4e", 0.3962, 0.5358, 0.2013], ["P", "4e", 0.4018, 0.1947, 0.9704], ["O", "4e", 0.0749, 0.5741, 0.6291], ["O", "4e", 0.095, 0.1559, 0.4023], ["O", "4e", 0.1946, 0.1811, 0.0504], ["O", "4e", 0.2101, 0.5467, 0.3011], ["O", "4e", 0.2281, 0.5448, 0.9723], ["O", "4e", 0.2599, 0.1941, 0.737], ["O", "4e", 0.344, 0.6624, 0.4775], ["O", "4e", 0.3442, 0.066, 0.2529], ["O", "4e", 0.4211, 0.6357, 0.8775], ["O", "4e", 0.4425, 0.0367, 0.7013], ["O", "4e", 0.4714, 0.2343, 0.5058]], "relaxed_in": "r²SCAN", "starting_structure": "a measured one from the Crystallography Open Database"}, "values": {"net_doping_per_cm3": [1e+18, 1e+19, 1e+20, 1e+21], "seebeck_coefficient_microvolt_per_K": {"300 K": [745, 546, 348, 146], "600 K": [778, 579, 380, 176], "900 K": [793, 594, 395, 191]}, "seebeck_coefficient_with_scattering_by_density_of_states_microvolt_per_K": {"300 K": [761, 563, 365, 171], "600 K": [795, 597, 398, 192], "900 K": [802, 603, 404, 198]}, "seebeck_coefficient_by_axis_microvolt_per_K": {"best conducting": {"300 K": [747, 548, 350, 148], "600 K": [779, 580, 381, 176], "900 K": [793, 594, 396, 191]}, "second": {"300 K": [null, null, null, null], "600 K": [null, null, null, null], "900 K": [null, null, null, null]}, "third": {"300 K": [684, 485, 287, 86], "600 K": [736, 538, 339, 142], "900 K": [802, 604, 406, 221]}}, "conductivity_over_relaxation_time_1e18_per_ohm_m_s": {"300 K": [0.0052, 0.052, 0.52, 5.0], "600 K": [0.0046, 0.046, 0.45, 4.3], "900 K": [0.0039, 0.039, 0.39, 3.7]}, "conductivity_over_relaxation_time_by_axis_1e18_per_ohm_m_s": {"best conducting": {"300 K": [0.015, 0.15, 1.5, 14], "600 K": [0.013, 0.13, 1.3, 13], "900 K": [0.011, 0.11, 1.1, 11]}, "second": {"300 K": [null, null, null, null], "600 K": [null, null, null, null], "900 K": [null, null, null, null]}, "third": {"300 K": [0.00023, 0.0023, 0.022, 0.16], "600 K": [0.00013, 0.0013, 0.013, 0.11], "900 K": [0.0001, 0.001, 0.01, 0.091]}}, "fermi_level_below_the_valence_band_top_eV": {"300 K": [-0.17, -0.11, -0.05, 0.02], "600 K": [-0.38, -0.26, -0.14, -0.01], "900 K": [-0.6, -0.42, -0.24, -0.05]}, "conductivity_mass_in_electron_masses": {"300 K": [5.4, 5.4, 5.5, 5.7], "600 K": [6.2, 6.2, 6.2, 6.5], "900 K": [7.2, 7.2, 7.3, 7.7]}, "seebeck_mass_in_electron_masses": {"300 K": [7.0, 7.0, 6.9, 5.9], "600 K": [4.5, 4.5, 4.5, 3.9], "900 K": [3.4, 3.4, 3.3, 3.0]}, "highest_power_factor_over_relaxation_time_1e10_W_per_m_K2_s": {"300 K": 11, "600 K": 14, "900 K": 13}, "doping_at_that_power_factor_per_cm3": {"300 K": 7e+20, "600 K": 8e+20, "900 K": 1e+21}, "seebeck_coefficient_at_that_power_factor_microvolt_per_K": {"300 K": 184, "600 K": 193, "900 K": 195}, "gap_of_these_bands_eV": 6.11}, "ground_state": {"method": "r²SCAN", "program": "dft", "energy_above_hull_meV_per_atom": 0, "magnetic_order": "none"}, "notes_on_the_results": {"notes": ["The holes are so heavy that they may hop rather than move in bands, which the calculation assumes.", "The bands have a gap of 6.11 eV, against a gap of 6.12 eV without spin–orbit coupling.", "The sums count the calculated bands' states within 1.2 eV of the band edges, with BoltzTraP2's limit on the Fermi function's argument (fd._FD_XMAX) set to 60. For the second set, our script finds the mean squared velocity at each energy in bins of 0.005 meV, on up to eight randomly shifted k-meshes.", "BoltzTraP2 interpolated the bands from 828 k-points that symmetry leaves distinct, and misses further points near the edges by about 1 meV. The crystal's lattice planes lie up to 22.3 Å apart, so each k-point near a band edge was put on a line of 16 across the zone, at right angles to those planes. As a check, the sums were repeated with lines of half as many, and with a Fourier series that is smoother from one line to the next, each time with other random shifts. That changes the given tables of Seebeck coefficients and conductivities by 4% or less, with a coefficient's size taken as at least 86 μV/K and at most 500. Any that it changes by over 5%, or doesn't give, is null, as is an axis's coefficient wherever its conductivity is. So is any mass or power factor that rests on one, or itself changes by over 10%, or whose best doping isn't settled.", "The values without an axis are for grains of all orientations side by side. In so low a symmetry the axes are the conductivity's principal ones, which are found anew at each doping and temperature. It can conduct under 5% as well along the second and along the third as it does at best, so the coefficient there is of little use."]}, "run_times": {"this_property": ["r²SCAN+SOC single point with band energies, 4 runs (64 atoms, 15 k-points): from 30 s (bands at 5 k-points) to 3.1 min (bands at 71 k-points) on 16 vCPUs, summing to 7.4 min.", "r²SCAN+SOC single point with band energies, 7 runs (64 atoms, 15 k-points, bands at 97 k-points): 4.8 to 6.5 min each on 16 vCPUs (Intel Xeon), summing to 37 min.", "BoltzTraP2, band interpolation and Boltzmann transport, 3 runs (64 atoms, 32 bands): from 35 s (458 irreducible k-points) to 1.9 min (828 irreducible k-points) on 4 vCPUs (AMD EPYC), summing to 4.2 min.", "Together these used 12 vCPU-hours."]}}